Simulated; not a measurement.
{"film": "densified amorphous SiO₂", "gas": "CO₂", "method": "Plane-wave PAW DFT in VASP 6.6.1, at Γ, in fixed periodic cells with one neutral molecule or atom of the gas. The learned potential PET-MAD-S 1.6, with D3, proposed the sites and paths, and chose the optimiser's steps. Any structure here was then relaxed on r²SCAN+rVV10's own forces, with a cutoff of 400 eV and VASP's standard PAW datasets for most non-metals. Those settings also gave the vibrations, and leave multiple bonds such as N₂'s about 1% too long. Energies are single points at those structures, with more accurate datasets and a cutoff of 600 eV, in r²SCAN+rVV10, rev-vdW-DF2, PBE0-D3(BJ) and r²SCAN. The last lacks long-range dispersion, and any of them may prefer another site or path than the first's. Spin is assumed to be absent. Energies have no zero-point or thermal term, unless they say so.", "cells": "The film is modelled by 5 periodic cells, with no surface, which were chosen from 12 for a low energy and a wide gap. Each was built from chosen groups, with no dangling bond, by Wooten, Winer and Weaire's bond switching on our own rough springs, at a chosen 2.7 g/cm³, so its chemistry is assumed, and a deposited film has more defects. The learned potential PET-MAD-S 1.6 then relaxed each, with or without a brief anneal, and kept whichever of 40 or more local disturbances lowered it, and r²SCAN+rVV10 relaxed it to zero stress. This case tried 5 of them, with their atoms relaxed again in VASP.", "check_against_measurements": "This case has no verdict of its own. r²SCAN+rVV10's medians, with zero-point energy, were compared with measurements by marks that were set beforehand. Plain, melt-quenched amorphous SiO₂ passes, against silica glass. For He, Ne, H₂, O₂, Ar and N₂ the barriers to diffusion are off by 0.11 eV (14%) on average, and the permeabilities, at 200 to 1,000 °C, by a factor of 5. With Kr too, the permeabilities' activation energies are off by 0.16 eV (19%). Ar's barriers are too high, and O₂'s and N₂'s too low. SiO₂ of ordinary density that was built by bond switching is too open: its permeabilities are about 30 times too high, and their activation energies just miss their mark of 25%. A looser set of four barriers to diffusion, whose real films may differ from these cells, is off by 44%, and misses its mark of 35%. He's in amorphous ZrSiO₄ is within 1%, and water's is too low by under 10% in SiO₂ and by about a quarter in porous SiCOH, but H₂'s in hydrogenated carbon is six times too high. Against membranes that probably have pores or defects, with no mark, the activation energies of He and H₂ in SiC:H are six to eight times too high, and in the most methylated SiCOH, He's is about 20% too high and CO₂'s a third of the measured one. So a deposited film may pass a gas far more easily than these cells do.", "known_errors": "These are of the barrier to permeation in r²SCAN+rVV10, with percentages of the values' mean size. A case's cells scatter by 0.42 eV (37%) on average, as a standard deviation, so a median of five is itself rough. In cells of 22 films, nearly all of light elements, eight k-points or single points in a second code (our DFT code) each moved it by under 0.01 eV (under 1%) on average. Relaxing at the final settings moved it by 0.02 eV (1%), mostly through one cell that fell by a fifth. In the learned potential, eight copies of the cell with one molecule lowered it by 0.04 eV (3%) on average, and by up to 0.12 eV, in the 20 that converged. A harder search from another seed gave the same value, to 0.03 eV, in 24 of 28 cells, a lower one in two, a higher one in one, and no path in one. ", "film_alone": {"atoms_in_a_cell": {"Si": 40, "O": 80}, "density_g_per_cm3": 2.55, "median_gap_at_Γ_eV": {"r²SCAN+rVV10": 6.13, "rev-vdW-DF2": 5.42, "PBE0-D3(BJ)": 8.2, "r²SCAN": 6.24}}, "definitions": "A cell's path is the lowest that was found on which the gas can go on without end, in any one direction, through the periodic film. A window is a narrow place between two voids, and a top is a maximum of the energy along a path. The barrier to permeation is the highest top's energy minus the free gas's, and is negative where the whole path lies below that. The barrier to diffusion is that top's energy minus the cell's lowest site's, for a gas that has come to equilibrium among the sites. The gas has to stay whole, with no new covalent bond, though it may bind to a metal's ion, and H₂O, NH₃, HF and H₂ to any cation. Nothing here includes pinholes, cracks, grain boundaries, pores wider than a cell or transport after a reaction, any of which can carry far more in a real film. The potential searched the windows, dropping any hop in which the gas reacts, and it alone shows that a path joins up. DFT converged those of its tops that could be the highest, and their rivals, and then relaxed to both sides of the highest. A ring is a loop of the film's bonds at that top. The gas is followed in straight lines from the top to the minima on both sides, and may cross the smallest ring well before or after the top, which counts only if that ring is still whole. A larger ring is also named if one was found around the gas at the top. A top's lowest vibration is taken for the one along the path, and is left out. The gas's vibrations are harmonic, with the film held. One whose force constant is negative or under 0.05 eV/Å² is listed as soft, and is raised to that wherever it's used. The film's strain energy is that of its atoms as they stand, with the gas taken away, minus the relaxed film's. Two of the film's atoms count as bonded up to 0.33 Å beyond their covalent radii's sum, but not a metal to a metal, Si or Ge, nor two cations that only share an edge. A bond is listed as broken or made only if their distance also changes by more than 0.5 Å.", "cells_with_a_value": 5, "doubts": ["Some of these results are doubtful; see the notes after them."], "median_barrier_to_permeation_eV": {"r²SCAN+rVV10": 2.02, "rev-vdW-DF2": 2.24, "PBE0-D3(BJ)": 2.21, "r²SCAN": 2.43}, "methods_with_dispersion_agree_on_that": {"on_the_sign": true, "spread_eV": 0.22, "as_a_percent_of_r²SCAN+rVV10's": 11}, "median_barrier_to_diffusion_eV": {"r²SCAN+rVV10": 2.13, "rev-vdW-DF2": 2.24, "PBE0-D3(BJ)": 2.15, "r²SCAN": 2.15}, "r²SCAN+rVV10's_medians_with_the_gas's_zero-point_energy_eV": {"permeation": 2.07, "diffusion": 2.15}, "rough_permeability": {"about": "By transition-state theory at each cell's highest top alone: (kT/h) × (q_top/q_gas) × exp(−E/kT) × L²/(3V) ÷ RT. E is the barrier to permeation with no zero-point energy, L the path's repeat and V the cell's volume. q_top is the partition function of the gas's vibrations there, less the lowest, and q_gas the free ideal gas's in a unit volume, both from the bottoms of their wells. Every method takes r²SCAN+rVV10's vibrations. For a dilute gas, the flux through a film is this times the difference in pressure, divided by the thickness. It leaves out other paths and tops, tunnelling, the film's own motion and any change in the film on heating. It's therefore uncertain by a power of ten at best, and by many where the barrier is high, the film is cold or the cells differ.", "median_log10_of_mol_per_m_s_Pa": {"25 °C": {"r²SCAN+rVV10": -51.3, "rev-vdW-DF2": -55.0, "PBE0-D3(BJ)": -54.5, "r²SCAN": -58.3}, "200 °C": {"r²SCAN+rVV10": -38.4, "rev-vdW-DF2": -40.7, "PBE0-D3(BJ)": -40.3, "r²SCAN": -42.8}, "400 °C": {"r²SCAN+rVV10": -31.7, "rev-vdW-DF2": -33.4, "PBE0-D3(BJ)": -33.1, "r²SCAN": -34.8}, "900 °C": {"r²SCAN+rVV10": -24.9, "rev-vdW-DF2": -25.8, "PBE0-D3(BJ)": -25.7, "r²SCAN": -26.7}}, "r²SCAN+rVV10's_in_each_cell": {"25 °C": [-59.1, -38.7, -51.3, -46.9, -55.2], "200 °C": [-43.3, -30.4, -38.4, -35.6, -40.9], "400 °C": [-35.3, -26.2, -31.7, -29.8, -33.6], "900 °C": [-27.0, -21.7, -24.9, -23.8, -26.1]}}, "by_cell": {"cell 1": {"search": "The potential tried 73 windows and relaxed 53 hops among 41 sites, in 35,053 force calls. The path repeats after 11.4 Å. DFT was run at 2 of its 8 tops, and at 0 of rival paths.", "highest_top": {"energy_above_the_free_gas_eV": {"r²SCAN+rVV10": 2.47, "rev-vdW-DF2": 2.66, "PBE0-D3(BJ)": 2.68, "r²SCAN": 2.9}, "r²SCAN+rVV10": {"it_is": "a converged saddle", "zero-point_energy_above_the_free_gas's_eV": 0.06, "gas's_wavenumbers_per_cm": [170, 220, 280, 360, 560, 620, 1380, 2450], "gas's_bonds_Å": [1.162, 1.164], "nearest_contacts_Å": "O···O 2.25, C···O 2.31, C···O 2.43, O···O 2.52, O···O 2.61, O···O 2.64", "gas's_Bader_charge": -0.07, "from_its_centre_to_the_untouched_film's_nearest_atom_Å": 1.87, "film's_largest_move_Å": "O 0.50", "film's_strain_energy_eV": 1.21, "film's_bonds_changed": "none", "gas's_atoms_from_its_centre_Å": "C 0.01 0.00 -0.02; O 0.66 -0.82 0.50; O -0.66 0.82 -0.48", "film's_atoms_within_4_Å_of_that_centre": "O -1.55 -1.70 -0.14; O 0.82 1.20 1.92; O -1.20 -0.54 2.35; Si -2.23 -1.18 1.25; O 2.13 0.79 -1.95; O 2.71 -1.22 -0.35; Si -0.23 0.60 2.98; Si 3.09 0.28 -0.74; O -0.25 1.20 -3.03; Si 1.99 2.19 1.41; Si -0.91 -3.07 -0.72; O -3.22 0.00 0.77; O 2.98 1.35 0.48; Si 1.17 0.47 -3.22; O 0.63 -3.39 -0.40; O -0.72 3.18 -1.39; O 1.02 -1.15 -3.33; O -2.56 2.62 0.51; O 1.35 3.42 0.56; O -1.04 -3.07 -2.32"}}, "barrier_to_diffusion_eV": {"r²SCAN+rVV10": 2.27, "rev-vdW-DF2": 2.25, "PBE0-D3(BJ)": 2.26, "r²SCAN": 2.27}, "the_step_across_that_top_in_r²SCAN+rVV10": {"gas's_move_Å": 2.7, "film's_largest_move_Å": 0.6, "smallest_ring_found_that_the_gas_passes_through": "Si₉O₉", "top_above_the_minima_on_its_two_sides,_at_the_relaxations'_settings_eV": [1.88, 0.62]}}, "cell 2": {"search": "The potential tried 71 windows and relaxed 21 hops among 23 sites, in 19,523 force calls. The path repeats after 11.6 Å. DFT was run at 3 of its 5 tops, and at 0 of rival paths.", "highest_top": {"energy_above_the_free_gas_eV": {"r²SCAN+rVV10": 1.27, "rev-vdW-DF2": 1.53, "PBE0-D3(BJ)": 1.43, "r²SCAN": 1.67}, "r²SCAN+rVV10": {"it_is": "a converged saddle", "zero-point_energy_above_the_free_gas's_eV": 0.05, "gas's_wavenumbers_per_cm": [180, 200, 250, 320, 590, 620, 1350, 2420], "gas's_bonds_Å": [1.166, 1.169], "nearest_contacts_Å": "C···O 2.35, C···O 2.43, O···O 2.54, O···O 2.60, O···O 2.61, O···O 2.63", "gas's_Bader_charge": -0.05, "from_its_centre_to_the_untouched_film's_nearest_atom_Å": 1.95, "film's_largest_move_Å": "O 0.61", "film's_strain_energy_eV": 0.69, "film's_bonds_changed": "none", "gas's_atoms_from_its_centre_Å": "C -0.01 -0.01 -0.02; O 0.62 -0.96 -0.24; O -0.61 0.96 0.25", "film's_atoms_within_4_Å_of_that_centre": "O -2.02 -0.59 -1.11; O 0.94 0.03 2.21; Si 1.87 1.27 1.70; O 1.05 -0.52 -2.70; Si -1.65 -2.14 -1.29; O 2.86 0.89 0.47; O -1.15 -2.85 0.10; O -1.67 -0.93 2.46; O 1.01 2.61 1.43; Si -0.33 -0.31 3.17; O -1.39 1.66 -2.49; Si -2.54 0.57 -2.13; O -0.24 3.35 -0.79; O -0.64 -2.44 -2.50; O 2.37 1.75 -2.37; Si 0.07 3.75 0.75; Si 2.43 0.25 -2.96; Si 0.66 -1.97 -3.30"}}, "barrier_to_diffusion_eV": {"r²SCAN+rVV10": 1.6, "rev-vdW-DF2": 1.67, "PBE0-D3(BJ)": 1.59, "r²SCAN": 1.6}, "the_step_across_that_top_in_r²SCAN+rVV10": {"gas's_move_Å": 4.3, "film's_largest_move_Å": 0.7, "smallest_ring_found_that_the_gas_passes_through": "Si₉O₉", "top_above_the_minima_on_its_two_sides,_at_the_relaxations'_settings_eV": [1.62, 0.57]}}, "cell 3": {"search": "The potential tried 72 windows and relaxed 46 hops among 33 sites, in 32,874 force calls. The path repeats after 11.7 Å. DFT was run at 2 of its 6 tops, and at 0 of rival paths.", "highest_top": {"energy_above_the_free_gas_eV": {"r²SCAN+rVV10": 2.02, "rev-vdW-DF2": 2.24, "PBE0-D3(BJ)": 2.21, "r²SCAN": 2.43}, "r²SCAN+rVV10": {"it_is": "a converged saddle", "zero-point_energy_above_the_free_gas's_eV": 0.06, "gas's_wavenumbers_per_cm": [160, 200, 230, 360, 590, 620, 1370, 2440], "gas's_bonds_Å": [1.161, 1.168], "nearest_contacts_Å": "C···O 2.39, O···O 2.41, O···O 2.50, O···O 2.51, O···O 2.64, O···O 2.74", "gas's_Bader_charge": -0.05, "from_its_centre_to_the_untouched_film's_nearest_atom_Å": 1.85, "film's_largest_move_Å": "O 0.67", "film's_strain_energy_eV": 1.17, "film's_bonds_changed": "none", "gas's_atoms_from_its_centre_Å": "C 0.01 0.00 -0.01; O 0.55 0.39 0.95; O -0.56 -0.39 -0.94", "film's_atoms_within_4_Å_of_that_centre": "O 1.50 -1.77 -0.63; O -2.22 -0.94 0.85; O -2.05 1.57 -0.41; Si -2.55 0.68 0.86; Si 1.89 -1.06 -2.06; O 0.66 -0.61 -3.01; O -1.86 1.32 2.17; O 1.32 -1.98 2.09; O 0.70 3.09 -0.14; Si 2.25 -2.12 0.78; O 2.81 0.22 -1.70; O -1.46 1.17 -3.01; O 2.61 1.96 1.47; Si 1.46 3.07 1.29; Si -2.48 -2.55 0.87; Si -2.54 1.79 -1.95; O 0.41 2.78 2.43; Si -0.79 2.03 3.15; O 3.59 -1.19 0.80; Si -0.25 0.44 -3.86; O -1.23 -3.60 1.16"}}, "barrier_to_diffusion_eV": {"r²SCAN+rVV10": 2.13, "rev-vdW-DF2": 2.1, "PBE0-D3(BJ)": 2.15, "r²SCAN": 2.15}, "the_step_across_that_top_in_r²SCAN+rVV10": {"gas's_move_Å": 1.8, "film's_largest_move_Å": 0.4, "smallest_ring_found_that_the_gas_passes_through": "Si₈O₈", "top_above_the_minima_on_its_two_sides,_at_the_relaxations'_settings_eV": [0.76, 0.28]}}, "cell 4": {"search": "The potential tried 72 windows and relaxed 31 hops among 32 sites, in 28,911 force calls. The path repeats after 11.7 Å. DFT was run at 3 of its 10 tops, and at 3 of rival paths.", "highest_top": {"energy_above_the_free_gas_eV": {"r²SCAN+rVV10": 1.76, "rev-vdW-DF2": 2.13, "PBE0-D3(BJ)": 1.94, "r²SCAN": 2.16}, "r²SCAN+rVV10": {"it_is": "a converged saddle", "zero-point_energy_above_the_free_gas's_eV": 0.05, "gas's_wavenumbers_per_cm": [130, 210, 280, 310, 590, 610, 1380, 2460], "gas's_bonds_Å": [1.161, 1.163], "nearest_contacts_Å": "O···O 2.47, O···O 2.51, O···Si 2.51, O···O 2.58, C···O 2.58, O···O 2.59", "gas's_Bader_charge": -0.05, "from_its_centre_to_the_untouched_film's_nearest_atom_Å": 1.97, "film's_largest_move_Å": "O 0.83", "film's_strain_energy_eV": 0.98, "part_of_that_which_stays_once_the_film_is_relaxed_without_the_gas_eV": 0.08, "film's_bonds_changed": "none", "gas's_atoms_from_its_centre_Å": "C -0.01 0.01 0.00; O -0.94 -0.67 -0.16; O 0.94 0.66 0.16", "film's_atoms_within_4_Å_of_that_centre": "O 1.89 -1.48 -0.73; O -0.65 1.66 -1.88; O 0.44 -0.48 -2.69; O 0.38 -2.46 1.24; Si 1.87 -1.94 0.82; O -0.68 2.70 0.48; Si -1.64 2.26 -0.76; O -2.72 1.19 -0.21; O 2.34 -0.83 1.92; O -0.68 -0.89 3.00; Si 1.74 -1.33 -2.34; Si -0.49 0.73 -3.17; Si 0.90 3.10 0.75; O 1.84 2.27 1.80; Si -0.70 -2.43 2.45; O -1.29 -3.33 -0.64; O 1.65 3.18 -0.69; O -3.40 -1.47 -0.11; Si -3.85 0.06 -0.52; Si -2.71 -2.62 -1.04; O -2.46 -1.93 -2.48"}}, "barrier_to_diffusion_eV": {"r²SCAN+rVV10": 2.06, "rev-vdW-DF2": 2.24, "PBE0-D3(BJ)": 2.12, "r²SCAN": 2.09}, "the_step_across_that_top_in_r²SCAN+rVV10": {"gas's_move_Å": 1.5, "film's_largest_move_Å": 0.6, "smallest_ring_found_that_the_gas_passes_through": "Si₁₀O₁₀", "top_above_the_minima_on_its_two_sides,_at_the_relaxations'_settings_eV": [0.45, 0.22]}}, "cell 5": {"search": "The potential tried 73 windows and relaxed 84 hops among 41 sites, in 50,503 force calls. The path repeats after 11.8 Å. DFT was run at 3 of its 8 tops, and at 4 of rival paths.", "highest_top": {"energy_above_the_free_gas_eV": {"r²SCAN+rVV10": 2.24, "rev-vdW-DF2": 2.39, "PBE0-D3(BJ)": 2.48, "r²SCAN": 2.68}, "r²SCAN+rVV10": {"it_is": "a converged saddle", "zero-point_energy_above_the_free_gas's_eV": 0.06, "gas's_wavenumbers_per_cm": [200, 250, 290, 320, 590, 610, 1360, 2420], "gas's_bonds_Å": [1.164, 1.168], "nearest_contacts_Å": "C···O 2.43, C···O 2.45, O···O 2.55, O···O 2.56, O···O 2.58, O···O 2.59", "gas's_Bader_charge": -0.06, "from_its_centre_to_the_untouched_film's_nearest_atom_Å": 2.11, "film's_largest_move_Å": "O 0.79", "film's_strain_energy_eV": 1.33, "film's_bonds_changed": "none", "gas's_atoms_from_its_centre_Å": "C -0.02 0.00 0.00; O 0.29 0.83 0.77; O -0.27 -0.83 -0.77", "film's_atoms_within_4_Å_of_that_centre": "O -1.64 1.52 -1.00; O -2.18 0.23 1.14; O 1.52 1.51 -1.44; O 2.31 -0.82 -0.85; Si 2.62 0.73 -0.47; Si -2.74 0.56 -0.31; O 2.80 0.71 1.20; O 2.14 -1.75 1.51; Si 2.21 -2.25 -0.04; O -2.86 -0.88 -1.04; O -1.43 -2.84 0.39; O 0.99 0.14 3.13; Si 2.33 -0.37 2.36; O -0.30 0.57 -3.30; Si 0.63 1.82 -2.79; O 1.02 -3.34 -0.09; Si -2.82 -2.27 -0.17; Si -2.37 0.72 2.65; Si -1.70 3.06 -1.54; O -1.61 -0.43 3.49; O -0.39 3.08 -2.48; Si -0.27 -3.89 0.75"}}, "barrier_to_diffusion_eV": {"r²SCAN+rVV10": 2.47, "rev-vdW-DF2": 2.43, "PBE0-D3(BJ)": 2.56, "r²SCAN": 2.51}, "the_step_across_that_top_in_r²SCAN+rVV10": {"gas's_move_Å": 4.6, "film's_largest_move_Å": 0.6, "smallest_ring_found_that_the_gas_passes_through": "Si₇O₇", "larger_ring_found_around_the_gas_at_the_top": "Si₈O₈", "top_above_the_minima_on_its_two_sides,_at_the_relaxations'_settings_eV": [0.6, 2.48]}}}, "notes_on_the_results": {"doubts": ["The search in cell 5 stopped at its limit, so a lower path is more likely to have been missed there."]}, "run_times": ["r²SCAN+rVV10 relaxation and vibrations of the free gas, in VASP (3 atoms): 608 s on 16 vCPUs (Intel Xeon).", "single points in r²SCAN+rVV10, then rev-vdW-DF2, then r²SCAN, then PBE0-D3(BJ), in VASP, 16 runs (3 to 123 atoms): 222 to 1,918 s each on 16 vCPUs (AMD EPYC, Intel Xeon).", "r²SCAN+rVV10 relaxation of the film alone, in VASP, 11 runs (120 atoms): 204 to 2,722 s each on 16 vCPUs (AMD EPYC, Intel Xeon).", "the search for sites and paths with the learned potential PET-MAD-S 1.6, 5 runs (123 atoms): 3,888 to 10,336 s each on 16 vCPUs (AMD EPYC).", "r²SCAN+rVV10 relaxation of the gas at a site, in VASP, 13 runs (123 atoms): 211 to 545 s each on 16 vCPUs (AMD EPYC, Intel Xeon).", "r²SCAN+rVV10 search for the saddle at a top, in VASP, 20 runs (123 atoms): 439 to 1,446 s each on 16 vCPUs (AMD EPYC, Intel Xeon).", "r²SCAN+rVV10 relaxations from both sides of the highest top, in VASP, 5 runs (123 atoms): 1,112 to 2,773 s each on 16 vCPUs (AMD EPYC, Intel Xeon).", "single points in r²SCAN+rVV10, in VASP, 10 runs (120 atoms): 221 to 482 s each on 16 vCPUs (AMD EPYC, Intel Xeon).", "r²SCAN+rVV10 vibrations of the gas in the held film, in VASP, 10 runs (123 atoms): 1,120 to 1,814 s each on 16 vCPUs (AMD EPYC, Intel Xeon)."]}